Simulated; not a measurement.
{"formula": "Y2PdAl3", "space_group": "P6_3/mmc", "property": "optical response and colour of a metal", "method": {"name": "r²SCAN", "program": "dft", "known_error": "In our tests on 21 metals, its reflectance near 633 nm missed the measured one by 4 percentage points in the median, but by 19 to 28 in copper, TiN and AuAl₂, and in an earlier test by 38 in VN."}, "notes": ["The spectrum is that of independent particles, without local fields or spin–orbit coupling. The free electrons' damping isn't calculated, but taken as 0.1 eV. The transitions between bands are smeared by 0.1 eV, and their lifetimes, which would smooth peaks and dips, are left out.", "A reflectance is a flat surface's at normal incidence, and the colour is that of its mirror reflection in daylight. They and ε are means over polarisations. The film is free-standing and has that mean ε, and the sunlight is AM1.5G. The sphere is far smaller than the wavelength, and a value for a range is a mean over photon energy.", "The lowest plasmon is taken as the first energy at which ε₁ rises through zero with an ε₂ under 2, or under 5 if that zero is sharp. The strongest peak of energy loss can lie far higher. Over 8 eV ε₁ often grazes zero, so the plasmon can be many eV wide, and another zero could have counted. Its energy hasn't been tested against measurement."], "structure": {"cell": {"a": 5.554, "c": 8.775}, "sites": [["Y", "4f", "1/3", "2/3", 0.066], ["Pd", "2a", 0, 0, 0], ["Al", "6h", 0.8337, 0.6674, 0.25]], "relaxed_in": "r²SCAN", "starting_structure": "a calculated one from the Alexandria database"}, "values": {"unscreened_plasma_energy_of_free_electrons_eV": 3.63, "least_unscreened_plasma_energy_over_polarisations_eV": 3.39, "polarisation_of_plasmon_and_onset": "along c", "lowest_plasmon_eV": 14.8, "interband_onset_eV": null, "reflectance_percent": {"450 nm": 46, "550 nm": 54, "633 nm": 54, "650 nm": 54}, "permittivity_at_633_nm": {"ε1": -1.3, "ε2": 19}, "interband_ε2": {"0.5 eV": 78, "0.75 eV": 51, "1 eV": 25, "1.25 eV": 20, "1.5 eV": 17, "2 eV": 18, "3 eV": 11, "5 eV": 9.5}, "plasmonic_quality_−ε1/ε2_at_633_nm": 0.07, "colour_CIELAB": {"L*": 78, "a*": -3, "b*": 7, "C*": 8}, "sunlight_absorbed_by_an_opaque_piece_percent": 43, "daylight_through_a_10_nm_film_percent": 27, "width_of_hyperbolic_range_eV": 0.0, "absorption_of_a_small_sphere_in_water_um2_per_um3": {"400 to 700 nm": 19, "700 to 1350 nm": 6.8}, "mean_interband_ε2_from_800_to_2500_nm": 35}, "ground_state": {"method": "r²SCAN", "program": "dft", "energy_above_hull_meV_per_atom": 28, "magnetic_order": "none"}, "notes_on_the_results": {"notes": ["The free electrons' plasma energy is 3.63 eV (3.4 across c and 4.1 along c). The plasmon is given for light polarised along c, where the crystal conducts best. That polarisation's ε₁ first rises through zero at 1.60 eV, but with an ε₂ of 18 that is too damped to count as a plasmon. The lowest zero that is sharp, or has little loss, is the plasmon at 14.80 eV.", "Up to 8 eV, the mean ε₂ of the transitions between bands has a local peak of 13 at 3.8 eV. For light polarised along c, the ε₂ of the transitions between bands is already over 1 at 0.3 eV, the lowest energy that is looked at, so no onset is given. A clear window, in which it stays under 1 just above the plasmon, is looked for only where the plasmon lies under 5 eV.", "At 633 nm, depending on the polarisation, it reflects 53% across c and 57% along c, a contrast of 4 points.", "The absorption of a small sphere of it in water has no strong, clear peak between 0.5 and 5 eV, but rises to 56 μm² per μm³ by 5 eV. The sphere's plasmon needs ε₁ near −3.5 and a small ε₂.", "From 2.98 eV to 3.21 eV, ε₁ is negative for one polarisation and positive for another, and that is the widest of several such stretches. But to count as hyperbolic it has to be larger in size than ε₂ in both, and no such range is 0.05 eV wide. Within that stretch it comes nearest at 3.10 eV, where ε is −1.2 + 10i across c and 1.0 + 9.0i along c."]}, "run_times": {"this_property": ["r²SCAN single point with independent-particle optics (12 atoms, 320 k-points, 149 bands, k·p interpolation between the k-points): 74 s on 4 vCPUs (AMD EPYC)."]}}